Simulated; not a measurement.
{"formula": "NiPt5", "space_group": "Cmmm", "property": "surface energy and work function", "of": {"face": "(0 0 1)", "terminations": ["NiPt2, with 3 Pt at 1.95 Å beneath it as cut", "3 Pt, with NiPt2 at 1.95 Å beneath it as cut"]}, "method": {"name": "r²SCAN on a slab", "program": "dft", "known_error": "In our r²SCAN tests on four faces of Fe and Ni, work functions were 0.25 to 1.0 eV too low, and Fe's mean surface energy matched measurement; other magnets' are untested."}, "notes": ["The slab was started in the crystal's magnetic order, and no other was tried at the face.", "The surface stress is rough: in our test on one face of a metal, it went from 0.8 to 1.9 N/m with the mesh and the thickness.", "The moments are sizes, for each element's outermost atoms, however deep those lie. Each is within a sphere whose radius is about 0.4 of its atom's shortest bond, so a change in that bond at the face changes the value by that alone.", "The cut breaks 35.4 Pt–Pt (2.70 to 2.82 Å) and 17.7 Ni–Pt (2.74 to 2.75 Å) bonds per nm², for the two new faces together.", "The slab's two sides differ, so its energy and stress are their means, and any pair of numbers is in the order of the terminations.", "The slab is bare and stoichiometric. A learned potential (PET-OMat) chose its cut and starting positions, from which r²SCAN relaxed it, with its middle held. A reconstruction may have been missed, and no other thickness was tried.", "The values leave out spin–orbit coupling.", "The remaining notes are on the crystal's structure and ground state.", "r²SCAN can give a metal moments that are too large, or that the real one lacks, and can choose the wrong order."], "caution": "The crystal's structure or ground state is in some doubt; see the notes after the results.", "structure": {"cell": {"a": 3.875, "b": 11.663, "c": 3.906}, "sites": [["Ni", "2a", 0, 0, 0], ["Pt", "2c", 0.5, 0, 0.5], ["Pt", "4i", 0, 0.3403, 0], ["Pt", "4j", 0, 0.1653, 0.5]], "relaxed_in": "r²SCAN", "starting_structure": "a calculated one from the Alexandria database", "slab": {"atoms": 36, "thickness_A": 11.7, "surface_cell": {"a": 6.14, "b": 7.75, "gamma": 108.1}}}, "values": {"mean_surface_energy_J_per_m2": 2.17, "work_function_eV": [5.43, 5.63], "mean_tensile_surface_stress_averaged_over_directions_N_per_m": 2.8, "outer_atoms_move_out_from_slab_middle_A": [{"Ni": -0.1, "Pt": -0.05}, {"Pt": -0.06}], "moment_within_spheres_of_topmost_atoms_μB": [{"Ni": 1.24}, {"Ni": 1.22}], "their_moment_within_spheres_in_the_crystal_μB": [{"Ni": 1.23}, {"Ni": 1.23}]}, "ground_state": {"method": "r²SCAN", "program": "dft", "energy_above_hull_meV_per_atom": 0, "magnetic_order": "ferromagnetic", "kind_of_order_is_decided_in_this_method": false}, "notes_on_the_results": {"notes": ["The remaining notes are on the crystal's structure and ground state.", "A distortion to a lower symmetry strains the crystal by up to 0.3% and shifts atoms by up to 0.02 Å, which is averaged out in the structure that is given.", "Spin–orbit coupling takes the ground state's density of states at the Fermi level from 1.03 to 1.34 per eV per atom. So large a change may come from a sharp peak, and is then unreliable."]}, "run_times": {"this_property": ["The learned potential PET-OMat, first guess at the structure, which DFT may not use (12 atoms): 16 s on 4 vCPUs (Intel Xeon).", "The learned potential PET-OMat, screening and relaxations of candidate slabs, 3 runs (at most 96 atoms): from 28 s (1 face) to 3.4 min (13 faces) on 16 vCPUs, summing to 4.6 min.", "r²SCAN relaxation in a fixed cell, 3 runs (spin-polarised, cell with vacuum): from 63 s (24 atoms, 49 k-points, 4 steps) to 4.0 min (36 atoms, 35 k-points, 6 steps) on 16 vCPUs (AMD EPYC), summing to 7.5 min.", "r²SCAN single point, 6 runs (spin-polarised): from 78 s (12 atoms, 1,200 k-points) to 3.4 min (36 atoms, 63 k-points, cell with vacuum) on 16 vCPUs (AMD EPYC), summing to 15 min.", "Together these used 7.1 vCPU-hours.", "These runs were for 3 cuts of its faces together."]}}